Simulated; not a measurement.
{"material": "amorphous SiO₂/largely crystalline HfO₂ with an oxide layer of Ge, at 10.9×10¹⁴ cations/cm²", "family": "thinner and thicker dipole layers between amorphous silica and largely crystalline hafnia", "design": {"dopant": "Ge", "codopant": null, "share": 50, "cations": 12}, "added_cations_1e14_per_cm2": {"Ge": 10.88}, "method": "Learned potentials made this structure. NEP89 quenched the two films, and PET-MAD relaxed them, and then, with every mass set to 25 u, melted the middle of the stack at 5000 K, held it at 3200 K for 4.5 ps, cooled it to 1400 K in 9 ps and then to 100 K, and relaxed it. r²SCAN at 500 eV (PAW, Γ point, dipole correction) then relaxed it for up to 12 steps, towards 0.12 eV/Å. Atoms tagged 0 stayed where the potentials put them, and those tagged 2 moved as one body. The undoped stacks' and crystalline oxides' values were calculated beforehand in the DFT code, with the same PAW files. A threshold shift is the vacuum step of a blank, which is the same stack with a layer of HfO₂, less this stack's. The blank's layer has as many cations as this one. What HSE06 adds to the blank is taken from a blank with eight. No cell was tested for whether bonds still join the silica to the hafnia.", "check_against_measurements": "At this dose the method failed its check. With La, Al and Y, mean shifts from the blank were 0.37 V off, where predicting no shift gives 0.29, though the three came out in the measured order. From the stack with no layer, which wasn't the check's zero, they were 0.20 V off. The measured values were interpolated or scaled from other doses, and the other elements and quantities are unchecked at this one. No measured shift was compared for Ge.", "limits": "There is no silicon channel, gate metal or fixed charge, and the layer was put at the interface by hand. The potentials have no explicit long-range electrostatics. PET-MAD's energies favour large dipoles more than r²SCAN's do, so it probably exaggerates differences between layers. The slab's free faces can set its gap. The melt's height is fixed by an assumed volume for each oxide, which the added thickness mostly repeats.", "note": "This is one small glass. Its step scatters from glass to glass by 0.6 to 1.2 V, depending on the layer, so only the mean of many is a prediction. A state's shares are as the DFT code divides it among the atoms, and another division would give other shares.", "zero_of_the_shifts": "The blank only adds HfO₂ to HfO₂, which should shift nothing, yet its vacuum step lies 0.41 ± 0.05 V from that of the stack with no layer, for an unknown cause. So the zero of these shifts is unsure by about that much, and those from the blank were mostly more negative than the measured ones. This layer's mean shift is negative from the blank and positive from the stack with no layer, so the calculation doesn't show which way it moves a threshold.", "threshold_shift_of_all_cells_V": {"mean": -0.323, "standard_error": 0.074, "cells": 127, "mean_from_the_stack_with_no_layer": 0.088}, "r2SCAN": {"vacuum_step_hafnia_less_silica_eV": -1.057, "slab_gap_eV": 3.833, "highest_filled_state_shares": {"Si": 0.0, "O": 0.94, "Hf": 0.06, "Ge": 0.0}, "lowest_empty_state_shares": {"Si": 0.05, "O": 0.61, "Hf": 0.09, "Ge": 0.26}, "threshold_shift_V": -1.019, "largest_force_left_eV_per_angstrom": 0.057, "dopants": {"Ge": {"effective_coordination_number": 4.08, "oxygen_bond_angstrom": 1.758, "share_of_its_oxygens_on_Si": 0.31, "share_of_its_oxygens_on_Hf": 0.55}}, "Si_O_Si_bridges": 40, "oxygens_on_one_Si": 16, "O_O_bonds": 0}, "structure_from_the_learned_potentials": {"cell_angstrom": [10.5, 10.5, 30.0], "elements": "Si Si Si O O Si O Si O O O O O Si O Si O Si O O O Si O O Si O O O O O Si Si Si O Si Si O Si O O O O Si O Si O O O O O Si Si O O O Si Si O O O Si O O Si O O O O O O O O Hf O O O Hf O O O O O O O O O O O Hf Hf O O O O Hf O Hf Hf Hf Hf Hf O O O O Hf O Hf O Hf Hf O O O O Hf O O Hf O Hf Hf Hf O O Hf Hf O Hf Hf O O O O Hf O O O O O O O O O O O Ge Ge Ge O O O Ge O O O Ge Ge O O O Ge Ge Ge O Ge O O O O O O O Ge Ge O O O O O", "tags": "100000100111101010100010000011111100110000011010001111111110111101101000122212212212222111111221112121211212122211211122211221112212212111221221111111111111111111111111111111111111", "positions_angstrom": [[6.494, 4.19, 11.826], [4.351, 6.326, 8.615], [2.448, 8.462, 7.767], [2.838, 4.144, 5.927], [7.627, 9.33, 5.069], [5.653, 1.527, 7.516], [4.789, 1.045, 8.818], [7.677, 0.293, 5.763], [6.146, 0.677, 6.197], [4.495, 7.272, 12.813], [5.468, 0.289, 11.733], [4.132, 6.448, 10.237], [7.912, 10.082, 11.053], [7.079, 5.138, 5.869], [3.44, 1.964, 11.973], [1.261, 4.443, 6.176], [6.35, 5.793, 11.559], [0.442, 7.311, 6.117], [3.06, 10.478, 10.49], [1.574, 8.473, 6.383], [0.241, 3.421, 5.375], [9.214, 2.897, 5.692], [10.373, 3.009, 12.686], [8.537, 1.519, 5.032], [8.112, 7.9, 5.699], [5.745, 7.101, 8.457], [7.882, 7.853, 7.32], [10.353, 6.924, 7.568], [2.619, 3.84, 10.129], [0.09, 9.959, 11.101], [9.726, 7.4, 9.015], [9.25, 10.161, 10.17], [9.628, 3.832, 11.468], [0.007, 3.495, 10.093], [7.291, 6.694, 8.309], [4.309, 4.074, 6.605], [5.954, 8.316, 10.953], [6.562, 9.595, 11.737], [3.362, 9.729, 8.115], [4.557, 2.524, 6.917], [8.149, 4.062, 5.307], [8.451, 0.153, 7.181], [8.473, 1.536, 8.049], [9.328, 8.983, 9.08], [3.217, 0.608, 8.981], [7.405, 5.312, 7.461], [1.464, 8.636, 9.014], [3.285, 7.091, 7.681], [7.002, 2.208, 8.119], [9.685, 7.836, 5.265], [10.292, 5.676, 17.576], [3.657, 3.438, 11.317], [8.355, 6.599, 9.476], [5.259, 3.535, 10.954], [2.402, 7.778, 14.684], [0.121, 3.52, 14.246], [3.855, 0.418, 11.844], [9.158, 1.113, 9.453], [5.624, 0.273, 15.263], [4.376, 4.826, 8.04], [5.211, 6.937, 11.386], [6.093, 3.97, 13.452], [3.404, 4.379, 12.624], [1.369, 3.37, 9.139], [0.984, 4.418, 7.796], [2.044, 1.814, 8.743], [6.938, 9.15, 13.25], [9.368, 2.627, 7.289], [7.958, 3.558, 11.434], [7.318, 6.586, 5.134], [1.026, 5.926, 5.539], [5.529, 4.662, 5.679], [1.382, 9.89, 20.859], [3.804, 6.424, 23.145], [6.291, 1.178, 24.904], [3.804, 9.923, 23.147], [7.752, 4.517, 15.609], [6.333, 6.424, 22.947], [1.086, 6.42, 22.968], [0.371, 4.736, 21.278], [6.29, 4.675, 24.902], [3.492, 1.17, 24.965], [7.782, 8.193, 21.193], [8.731, 8.172, 24.968], [1.046, 4.67, 24.924], [6.291, 8.18, 24.897], [9.06, 2.917, 23.153], [6.125, 5.588, 16.509], [3.717, 1.593, 19.22], [3.946, 7.879, 19.512], [10.371, 6.463, 19.06], [10.452, 2.519, 19.375], [8.104, 5.876, 14.185], [6.333, 9.931, 22.943], [2.343, 6.421, 24.548], [4.396, 7.468, 17.131], [1.198, 6.531, 20.699], [6.796, 7.186, 17.662], [10.178, 1.169, 23.448], [9.469, 10.2, 17.144], [7.584, 9.922, 24.532], [2.47, 8.283, 20.993], [1.087, 9.922, 22.967], [3.047, 5.987, 20.174], [10.21, 1.483, 17.018], [2.342, 2.919, 24.547], [7.772, 6.557, 19.338], [10.175, 4.668, 23.45], [2.162, 7.69, 18.436], [7.584, 6.422, 24.535], [2.342, 9.921, 24.548], [9.06, 9.92, 23.151], [2.317, 1.12, 20.709], [4.958, 1.363, 21.062], [6.335, 2.92, 22.945], [1.193, 2.91, 20.843], [3.463, 9.914, 18.918], [8.694, 10.449, 19.13], [7.583, 2.918, 24.534], [3.491, 8.171, 24.964], [4.922, 4.673, 23.428], [6.15, 2.866, 20.853], [6.475, 6.706, 20.925], [1.088, 2.915, 22.966], [3.806, 2.922, 23.149], [8.976, 8.186, 19.697], [4.854, 9.581, 17.012], [0.644, 9.849, 18.85], [4.921, 8.175, 23.426], [4.923, 1.173, 23.428], [2.913, 3.464, 20.043], [1.047, 8.172, 24.925], [8.73, 4.668, 24.966], [10.458, 8.212, 21.16], [10.176, 8.171, 23.45], [0.572, 4.261, 17.608], [5.396, 4.742, 21.281], [5.309, 6.206, 19.178], [1.047, 1.173, 24.925], [8.733, 1.168, 24.966], [2.371, 1.998, 17.794], [9.061, 6.421, 23.156], [3.49, 4.673, 24.963], [3.529, 4.789, 17.681], [9.615, 5.416, 11.835], [6.814, 2.84, 16.198], [7.019, 9.68, 14.873], [1.027, 8.523, 10.69], [0.992, 2.67, 16.966], [0.094, 7.095, 10.342], [7.939, 2.39, 20.376], [8.522, 8.376, 17.671], [5.426, 1.904, 16.036], [0.541, 9.153, 16.346], [10.297, 0.972, 21.337], [5.166, 3.258, 19.113], [4.378, 4.085, 14.043], [0.756, 7.75, 15.255], [3.882, 5.48, 14.94], [3.389, 9.983, 13.089], [10.16, 7.732, 13.877], [1.933, 9.26, 17.722], [3.095, 8.254, 13.176], [9.653, 6.084, 13.442], [5.017, 7.972, 21.26], [4.343, 5.82, 16.568], [0.463, 5.121, 14.129], [0.562, 6.53, 16.44], [5.022, 1.094, 17.566], [4.184, 2.67, 15.069], [1.258, 2.846, 15.193], [8.463, 10.369, 15.45], [8.731, 5.488, 17.086], [9.253, 1.398, 19.935], [4.1, 4.736, 19.397], [2.993, 9.782, 16.431], [5.821, 8.726, 18.643], [2.04, 7.859, 11.88], [9.207, 3.374, 14.995], [6.383, 8.482, 15.97]]}, "structure_after_r2SCAN": {"cell_angstrom": [10.5, 10.5, 30.0], "elements": "Si Si Si O O Si O Si O O O O O Si O Si O Si O O O Si O O Si O O O O O Si Si Si O Si Si O Si O O O O Si O Si O O O O O Si Si O O O Si Si O O O Si O O Si O O O O O O O O Hf O O O Hf O O O O O O O O O O O Hf Hf O O O O Hf O Hf Hf Hf Hf Hf O O O O Hf O Hf O Hf Hf O O O O Hf O O Hf O Hf Hf Hf O O Hf Hf O Hf Hf O O O O Hf O O O O O O O O O O O Ge Ge Ge O O O Ge O O O Ge Ge O O O Ge Ge Ge O Ge O O O O O O O Ge Ge O O O O O", "tags": "100000100111101010100010000011111100110000011010001111111110111101101000122212212212222111111221112121211212122211211122211221112212212111221221111111111111111111111111111111111111", "positions_angstrom": [[6.541, 4.18, 11.776], [4.351, 6.326, 8.615], [2.448, 8.462, 7.767], [2.838, 4.144, 5.927], [7.627, 9.33, 5.069], [5.653, 1.527, 7.516], [4.796, 1.039, 8.814], [7.677, 0.293, 5.763], [6.146, 0.677, 6.197], [4.557, 7.286, 12.784], [5.491, 0.273, 11.688], [4.153, 6.436, 10.236], [7.937, 10.098, 11.031], [7.079, 5.138, 5.869], [3.498, 1.975, 11.942], [1.261, 4.443, 6.176], [6.393, 5.783, 11.514], [0.442, 7.311, 6.117], [3.067, 10.486, 10.481], [1.574, 8.473, 6.383], [0.241, 3.421, 5.375], [9.214, 2.897, 5.692], [10.403, 2.945, 12.647], [8.537, 1.519, 5.032], [8.112, 7.9, 5.699], [5.745, 7.101, 8.457], [7.882, 7.853, 7.32], [10.353, 6.924, 7.568], [2.658, 3.826, 10.089], [0.116, 9.973, 11.084], [9.731, 7.408, 9.017], [9.276, 10.17, 10.159], [9.674, 3.788, 11.438], [0.044, 3.449, 10.065], [7.291, 6.694, 8.309], [4.309, 4.074, 6.605], [6.0, 8.304, 10.904], [6.59, 9.585, 11.699], [3.362, 9.729, 8.115], [4.557, 2.524, 6.917], [8.149, 4.062, 5.307], [8.451, 0.153, 7.181], [8.473, 1.536, 8.049], [9.338, 8.992, 9.07], [3.224, 0.607, 8.972], [7.405, 5.312, 7.461], [1.46, 8.636, 9.005], [3.285, 7.091, 7.681], [7.002, 2.208, 8.119], [9.685, 7.836, 5.265], [10.363, 5.672, 17.516], [3.712, 3.441, 11.269], [8.364, 6.602, 9.466], [5.31, 3.53, 10.892], [2.474, 7.775, 14.641], [0.166, 3.454, 14.206], [3.884, 0.423, 11.824], [9.179, 1.122, 9.44], [5.691, 0.281, 15.206], [4.376, 4.826, 8.04], [5.258, 6.93, 11.359], [6.145, 3.957, 13.395], [3.468, 4.395, 12.563], [1.396, 3.356, 9.121], [0.984, 4.418, 7.796], [2.054, 1.803, 8.713], [6.965, 9.136, 13.206], [9.368, 2.627, 7.289], [8.004, 3.543, 11.393], [7.318, 6.586, 5.134], [1.026, 5.926, 5.539], [5.529, 4.662, 5.679], [1.451, 9.909, 20.8], [3.895, 6.448, 23.077], [6.382, 1.202, 24.836], [3.895, 9.947, 23.078], [7.822, 4.515, 15.567], [6.425, 6.448, 22.879], [1.178, 6.444, 22.9], [0.464, 4.76, 21.204], [6.382, 4.699, 24.833], [3.583, 1.194, 24.896], [7.853, 8.188, 21.138], [8.822, 8.196, 24.899], [1.137, 4.694, 24.856], [6.382, 8.204, 24.829], [9.152, 2.941, 23.084], [6.186, 5.611, 16.428], [3.788, 1.609, 19.157], [4.01, 7.899, 19.458], [10.435, 6.455, 18.992], [10.53, 2.547, 19.308], [8.186, 5.85, 14.126], [6.424, 9.955, 22.875], [2.434, 6.445, 24.479], [4.424, 7.486, 17.041], [1.271, 6.557, 20.628], [6.867, 7.2, 17.586], [10.27, 1.193, 23.379], [9.536, 10.196, 17.085], [7.675, 9.946, 24.464], [2.542, 8.309, 20.946], [1.179, 9.946, 22.898], [3.112, 6.004, 20.108], [10.253, 1.483, 16.976], [2.434, 2.943, 24.479], [7.833, 6.572, 19.267], [10.267, 4.692, 23.382], [2.212, 7.702, 18.396], [7.675, 6.446, 24.466], [2.434, 9.945, 24.48], [9.152, 9.944, 23.082], [2.386, 1.136, 20.639], [5.037, 1.392, 20.99], [6.427, 2.944, 22.876], [1.269, 2.93, 20.778], [3.532, 9.916, 18.854], [8.76, 10.467, 19.068], [7.675, 2.942, 24.465], [3.582, 8.195, 24.896], [5.013, 4.697, 23.36], [6.224, 2.887, 20.785], [6.539, 6.709, 20.854], [1.179, 2.939, 22.897], [3.898, 2.946, 23.08], [9.034, 8.196, 19.637], [4.899, 9.576, 16.934], [0.704, 9.869, 18.786], [5.012, 8.199, 23.358], [5.015, 1.197, 23.359], [2.98, 3.48, 19.97], [1.138, 8.196, 24.856], [8.821, 4.692, 24.897], [10.527, 8.231, 21.089], [10.268, 8.195, 23.381], [0.641, 4.261, 17.527], [5.473, 4.762, 21.215], [5.367, 6.22, 19.101], [1.139, 1.197, 24.856], [8.825, 1.192, 24.898], [2.43, 1.997, 17.74], [9.152, 6.445, 23.087], [3.581, 4.697, 24.894], [3.594, 4.8, 17.608], [9.704, 5.368, 11.794], [6.84, 2.866, 16.152], [7.078, 9.689, 14.818], [1.047, 8.533, 10.687], [1.044, 2.656, 16.92], [0.095, 7.119, 10.351], [8.01, 2.418, 20.288], [8.585, 8.389, 17.604], [5.468, 1.909, 15.975], [0.599, 9.146, 16.28], [10.36, 0.993, 21.263], [5.235, 3.274, 19.045], [4.434, 4.082, 13.983], [0.828, 7.744, 15.204], [3.942, 5.478, 14.874], [3.42, 9.991, 13.068], [10.264, 7.683, 13.806], [1.991, 9.269, 17.669], [3.152, 8.258, 13.135], [9.745, 6.031, 13.402], [5.096, 7.982, 21.185], [4.404, 5.835, 16.499], [0.534, 5.048, 14.089], [0.636, 6.523, 16.379], [5.073, 1.099, 17.498], [4.232, 2.657, 14.988], [1.302, 2.775, 15.142], [8.521, 10.375, 15.392], [8.804, 5.488, 17.024], [9.326, 1.423, 19.854], [4.164, 4.752, 19.317], [3.039, 9.812, 16.375], [5.884, 8.731, 18.554], [2.118, 7.868, 11.82], [9.246, 3.338, 14.95], [6.442, 8.478, 15.895]]}, "run_times": ["melt and quench of 2 cells with the learned potential PET-MAD, 64 runs (180 atoms): 3,212 to 9,440 s each on 4 vCPUs (AMD EPYC, Intel Xeon).", "r²SCAN relaxation, 128 runs (180 atoms): 86 to 940 s each on 16 vCPUs (AMD EPYC, Intel Xeon).", "HSE06 single point, 4 runs (180 atoms): 495 to 1,134 s each on 16 vCPUs (AMD EPYC)."]}